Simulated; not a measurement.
{"formula": "CoU2O6", "space_group": "P321", "property": "effective masses", "method": {"name": "r²SCAN+U without spin–orbit coupling or phonons, as the bare bands' conductivity masses, averaged over each edge's carriers at 300 K", "program": "The DFT code and BoltzTraP2 26.3.1"}, "notes": ["A carrier's mass is the harmonic mean over directions.", "The distance to the next band is the least at one k-point, among the states within 0.1 eV of the edge.", "A density-of-states mass is that of one band with both spins which would hold as many carriers.", "The moments are held in their order, which a real crystal may have lost at 300 K. Another order, even of nearly the same energy, can halve or double a heavy mass.", "Values are capped at 50 mₑ. A heavier mass is only rough, and the interpolation's noise can make it far too light.", "These masses can depend strongly on the U, and with the same U two codes differed by a quarter in one of our tests. Real carriers in such a crystal may hop as small polarons, which are left out.", "In reality an actinide's 5f bands are much changed by spin–orbit coupling and by correlation, which are left out, so the figures for any edge that is made of them are only a rough guide.", "Coordinates of k are in the reciprocal axes of the conventional cell.", "The remaining notes are on the crystal's structure and ground state.", "The ground state's moments on uranium are the spins alone, without the orbital moments that spin–orbit coupling brings. The real moments on uranium, and their order, may be quite different, or they may vanish.", "In our tests on oxides, the gap in r²SCAN with a U missed measured ones by 0.5 eV on average, and was about as often too wide as too narrow.", "With spin–orbit coupling a gap in r²SCAN+U is usually too narrow, so it needn't be nearer the real one than the gap without.", "r²SCAN+U can choose the wrong magnetic order, or give one to a crystal that really has none."], "caution": "Some of these results are doubtful; see the notes after them.", "structure": {"cell": {"a": 9.172, "c": 4.988}, "sites": [["Co", "1a", 0, 0, 0], ["Co", "2d", "1/3", "2/3", 0.4946], ["U", "3e", 0.354, 0, 0], ["U", "3f", 0.6882, 0, 0.5], ["O", "6g", 0.1109, 0.5673, 0.2643], ["O", "6g", 0.1007, 0.2236, 0.2238], ["O", "6g", 0.2181, 0.4441, 0.7257]], "relaxed_in": "r²SCAN+U (U = 2.3 eV on Co and 1 eV on uranium)", "starting_structure": "a calculated one from the Materials Project"}, "values": {"electron_mass_mₑ": 22, "electron_masses_by_direction_mₑ": {"in the ab plane": 24, "along c": 18}, "electron_density_of_states_mass_mₑ": 20, "effective_density_of_conduction_states_at_300_K_per_cm3": 2.2e+21, "conduction_bottom_at": "near k = (0.06, 0, 0.22)", "distance_to_the_next_conduction_band_of_its_spin_eV": 0.0, "distance_to_the_conduction_bottom_of_the_other_spin_eV": 0.02, "hole_mass_mₑ": "over 50", "hole_masses_by_direction_mₑ": {"in the ab plane": "over 50", "along c": 35}, "hole_density_of_states_mass_mₑ": 24, "effective_density_of_valence_states_at_300_K_per_cm3": 2.9e+21, "valence_top_at": "K", "distance_to_the_next_valence_band_of_its_spin_eV": 0.0, "distance_to_the_valence_top_of_the_other_spin_eV": 0.11}, "ground_state": {"method": "r²SCAN+U", "program": "dft", "energy_above_hull_meV_per_atom": 0, "magnetic_order": "ferrimagnetic"}, "notes_on_the_results": {"notes": ["Holes, whose edge lies at K: 420 mₑ in the ab plane and 35.3 along c, with a harmonic mean of 91. Their density-of-states mass, that of one band with both spins which would hold as many carriers as all their valleys do, is 23.8 mₑ. At the edge's own wavevector, the next band of its spin lies 0.02 eV lower. Among the states within 0.1 eV of the edge, that vertical distance falls to zero. The other spin's edge lies about 0.11 eV lower.", "HSE06 puts the conduction bottom near k = (0.25, 0.25, 0), so the electrons' masses may differ from these.", "HSE06 puts the valence top near k = (0, 0.15, 0.07), so the holes' masses may differ from these."], "on_the_method": {"known_error": "We have no test on magnets or on bands as narrow as its electrons' and holes', whose masses depend strongly on the functional and the U, and whose real carriers often hop as small polarons."}}, "run_times": {"this_property": ["r²SCAN+U single point with band energies, 8 runs (27 atoms, 128 k-points, spin-polarised): from 2.0 min (bands at 27 k-points) to 4.9 min (bands at 160 k-points) on 16 vCPUs (AMD EPYC), summing to 28 min.", "BoltzTraP2, band interpolation and Boltzmann transport (27 atoms, 43 bands, 158 irreducible k-points): 15 s on 4 vCPUs (Intel Xeon).", "Together these used 7.4 vCPU-hours."]}}